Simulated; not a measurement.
{"film": "amorphous Ga–Zn oxide (Ga:Zn = 5:1)", "defect": "one Cl in place of an O", "series": "Cl atoms in place of O in amorphous Ga–Zn oxide (Ga:Zn = 5:1), from site to site", "method": "Plane-wave PAW DFT in our DFT code, at the one k-point (¼, ¼, ¼) and at the film's own fixed lattice. r²SCAN found the structures, with the middle of a smooth cutoff at 330 eV in the searches and then at 540 eV. HSE06, DD-PBE0 and HISS are single points at those structures, at 510 eV. DD-PBE0 has 1/ε∞ = 0.309 of exact exchange, by the film's calculated ε∞, and HISS is a double range-separated hybrid. An even number of electrons was relaxed without spin, and then tested for a lower magnetic state in r²SCAN, but not in the hybrids. \"HSE06, relaxed\" is no single point, but has each structure converged again in HSE06. At each charge DFT relaxed starting structures about the site. Where a first round of those gave a form of the wanted sort, with an even number of electrons, a learned potential proposed more. The lowest form of that sort was taken, which needn't be the lowest in the cell. Where hops were searched, it then settled, step by step, into any lower minimum that it reaches with its charge kept, either over less than 0.2 eV or, if that minimum is no hop away, by a way no higher than its lowest hop. The film wasn't annealed about it. At +1 it's the ion Cl⁻ at the chosen O's site, or within 2.5 Å of it. At −1, r²SCAN searched for a form that traps two further electrons on metals, of which one lies within 4.2 Å of that site or of the ion. Where there is none, or the level (+1/−1) lies over the conduction edge, it's a shallow donor as far as this search shows, and any such trap is at most metastable. Its starts had the ion at or beside its site, so that form and level are for an ion that has had no time to diffuse away. Parting into a neutral vacancy and a distant ion is often lower, and is estimated apart, where both were calculated. That adds the vacancy's formation energy to that of the added ion that is its cell's lowest in r²SCAN, with no interaction or barrier. Charge 0 wasn't searched, since all three traps of one electron that we tested gave it to the band in a larger cell. A formation energy has the Fermi level at the same method's conduction edge, counts Cl from ½Cl₂ and O from ½O₂ at rest, and has Kumagai and Oba's correction for a charge's images. A level (q/q′) is the Fermi level at which those charges' lowest forms tie. Unless they say otherwise, levels are counted from the same method's conduction edge in the perfect cell, with its atoms at rest, so a positive one is in the band. The valence edge is that cell's highest filled level, and a level under it means that the holes would rather be in the band. Two charges' forms may lie at different places, and what is calculated from both then includes the energy of that move. The edges are from a 2×2×2 mesh through Γ. Electrons that spread over more than a quarter of the atoms are the band's, and give no value. Atoms' charges and spins, lengths and harmonic wavenumbers are r²SCAN's, the last with all but the defect's own atoms held. A free energy adds the ideal gases, those atoms' modes and an O₂'s spin states, less the chosen O's three modes for each O of the film that those atoms include or replace, and no other change in the film's vibrations or edges. To see whether the glass itself had relaxed, each of r²SCAN's forms was undone and relaxed, which can miss a gain. A form one hop away wasn't, and may include one. It's the end of a hop that was recorded, and others may end lower. In, Ga and Zn count as bonded to O, F or N within 2.65, 2.35 and 2.5 Å, and to Cl within 0.35 more. Two anions are bonded within 2.1 Å, or 2.3 with Cl. A metal's count of O leaves out an added O₂. Its bond to O is broken or made if it passes that length by 0.15 Å on both sides. Coordinates are in Å from the middle of the defect's anions, or from the O that has most of a lone hole, as are a form's distances to the chosen site and to other forms. The film's change leaves out any atom that is added or taken out, with its bonds.", "film's_making": "The film is modelled by 8 cubic, periodic and stoichiometric cells of 174 atoms, with no surface and no hydrogen of their own. A learned potential cooled each from a melt, at 10 K/ps from 1,900 to 700 K, at no pressure. r²SCAN relaxed the cells to zero pressure, though a cube keeps a shear stress of about 1 GPa, and aged them: it put a vacancy (neutral, and +2) or a proton at each O, or a hydride beside each metal atom, relaxed, undid that and relaxed again, and kept any form that was over 0.04 eV lower with no O–O or metal–metal bond. A wider search can still find lower ones. A sputtered or ALD film isn't made so, and its structure may differ.", "known_errors": "At 30 sites of ten such defects in three compositions, r²SCAN's search was repeated with up to twice the starts and other random shakes. Of their 55 forms, 51 kept their energy within 0.05 eV. The other four differed by 0.3 to 0.5 eV (20 to 35% of r²SCAN's mean gap), two each way, so a search can miss a lower form. The two that fell were among the five traps beside F or Cl, so the level (+1/−1) may well be too high, there by 0.15 eV. In cells four times as large, relaxed again in r²SCAN at the lower cutoff and with no new search, 55 formation energies moved by 0.13 eV, and 39 levels by 0.12 (root mean squares; both about 9% of that gap). Those of charged added O, of two holes and of two trapped electrons moved by up to 0.5. At the same structures, 16 r²SCAN levels differed in VASP by 0.04 eV, and 47 formation energies by 0.08 (root mean squares; 3 and 6% of that gap). At 15 sites this defect's formation energy at +1 was higher there, by 0.13 eV (9%) on average, for a reason that we haven't traced. From each method's conduction edge, 27 two-electron levels of added O, and of N, F or Cl in an O's place, lay on average 0.60 eV higher in r²SCAN than in the RPA with G₀W₀'s edge, and 0.42 higher in HSE06 (20 and 14% of G₀W₀'s gap). DD-PBE0's and HISS's differed from the RPA's by 2 and 4% of it (root mean squares).", "lab_check": "No energy or level of this defect in an amorphous film was compared with a measurement, so those and their trends with composition are unchecked. In crystals, the enthalpies of making ZnCl₂, GaCl₃ and InCl₃ from their metals' oxides and Cl₂, with O₂ given off, were compared with measured ones, at 298 K and with r²SCAN's harmonic modes. HSE06's were 0.06 eV off for each Cl (a root mean square; 25% of these small enthalpies), within our bar of 0.2 eV, r²SCAN's 28%, DD-PBE0's 24% and HISS's 9%. HSE06's changes between metals were off by 12% of the measured changes, within our bar of 50%. None has dispersion, which would lower these open crystals, so errors may cancel there. HSE06's gap of amorphous InGaZnO₄ is 21% under measured ones, and DD-PBE0's and HISS's are 8 to 9% over.", "cell": {"atoms": "Ga60 Zn12 O102", "side_Å": 12.78, "film's_density_g/cm³": 5.2}, "site": "cell 6, site 113 (Ga3), an O that was chosen at random, apart from its cell's others", "that_O_in_the_perfect_film": {"its_metals_(and_how_many_O_each_has)": "Ga at 1.83 Å (4 O), Ga at 1.84 Å (4 O), Ga at 1.92 Å (4 O)", "Bader_charge_e": -1.33, "electron's_potential_energy_over_the_mean_at_O_eV": -0.81, "atoms_within_3.5_Å_of_it_xyz": "O 0.00 0.00 0.00; Ga -1.78 -0.36 -0.16; Ga 0.64 1.73 0.12; Ga 1.02 -0.94 -1.33; O -0.22 -2.23 -1.61; O 2.54 -1.17 -0.34; O -0.49 2.67 -0.95; O -2.17 -1.76 0.94; O 1.42 0.44 -2.57; O 2.41 1.73 -0.25; O 0.62 2.31 1.87; O -2.51 -0.64 -1.82; O -3.07 0.89 0.27; O 0.00 -0.37 3.20; O 1.11 -2.61 1.57; Ga -0.77 -2.90 1.38; Ga 1.61 -1.20 2.71"}, "cell's_gap_eV": {"r²SCAN": 2.15, "HSE06": 3.37, "DD-PBE0": 4.68, "HISS": 4.33, "HSE06, relaxed": 3.42}, "calculated_static_permittivity_in_the_correction": 11.0, "charges": [{"charge": "+1", "starting_structures": "25", "it_is": "a chloride ion", "its_anions": [{"atom": "Cl", "its_metals_(and_how_many_O_each_has)": "Ga at 2.15 Å (3 O), Ga at 2.59 Å (4 O)", "Bader_charge_e": -0.62}], "from_the_chosen_site_Å": 0.39, "film's_change": {"furthest_move": "Ga by 1.32 Å", "move_over_0.5_Å": "2 Ga", "bonds_broken": "2 Ga–O", "bonds_made": "2 Ga–O"}, "atoms_within_3.5_Å_xyz": "Cl 0.00 0.00 0.00; Ga -2.00 -0.61 -0.50; Ga 1.08 -1.31 -1.95; O 2.42 -1.29 -0.67; O -0.58 2.56 -1.26; O 0.87 2.32 1.66; Ga 0.89 2.84 -0.19; O 2.31 1.77 -0.70; O -0.03 -0.47 2.97; O -0.36 -2.41 -1.91; Ga 1.51 -1.34 2.35; O -2.28 -2.06 0.56; O 1.04 -2.79 1.26; Ga -0.05 1.37 2.95; O 1.30 0.23 -3.00; O -3.26 0.66 -0.09; O 2.79 -0.05 1.84; Ga -0.84 -3.14 1.05; Ga 3.41 0.24 0.10", "its_own_atoms'_wavenumbers_cm⁻¹": [358, 196, 170], "formation_energy_eV": {"r²SCAN": 3.47, "HSE06": 3.85, "DD-PBE0": 4.38, "HISS": 4.4, "HSE06, relaxed": 3.87}, "of_which_the_images'_correction_in_r²SCAN_eV": 0.08, "to_add_for_a_free_energy_eV": {"against": "1 bar of Cl₂ and 0.2 bar of O₂", "100 °C": -0.05}}, {"charge": "−1", "starting_structures": "45, of which 15 shared their charge with a band, or had no bond to hold it", "it_is": "a chloride ion, with two electrons trapped near it", "its_anions": [{"atom": "Cl", "its_metals_(and_how_many_O_each_has)": "Ga at 2.31 Å (4 O), Ga at 2.55 Å (3 O), Zn at 2.61 Å (4 O)", "Bader_charge_e": -0.66}], "trapped_electrons": {"of_the_highest_filled_level": "Ga with 3 O has 20% (and gains 0.66 e), Ga with 3 O has 17% (and gains 0.56 e)", "closest_of_those_metals": "Ga–Ga at 2.42 Å, against 3.09 in the perfect film"}, "from_the_chosen_site_Å": 2.74, "film's_change": {"furthest_move": "Ga by 1.19 Å", "move_over_0.5_Å": "3 Ga and 1 O", "bonds_broken": "2 Ga–O", "bonds_made": "2 Ga–O"}, "atoms_within_3.5_Å_xyz": "Cl 0.00 0.00 0.00; Ga 1.67 0.94 1.29; Ga 0.01 -0.81 -2.42; Zn 0.15 -1.69 1.98; O -1.47 0.36 -2.13; O 2.02 -0.88 1.63; O 0.19 1.99 1.96; Ga -2.07 1.65 -0.95; O -0.52 -2.43 -1.50; O -1.64 -0.71 2.32; O -0.66 2.90 -0.78; Ga -1.13 0.97 2.81; O 2.60 1.90 -0.03", "its_own_atoms'_wavenumbers_cm⁻¹": [338, 192, 157], "trapped_electrons'_Kohn–Sham_level_from_the_conduction_edge_eV": {"r²SCAN": -1.34, "HSE06": -2.13, "DD-PBE0": -3.31, "HISS": -2.83, "HSE06, relaxed": -2.11}, "formation_energy_eV": {"r²SCAN": 4.32, "HSE06": 4.26, "DD-PBE0": 3.79, "HISS": 4.23, "HSE06, relaxed": 4.22}, "of_which_the_images'_correction_in_r²SCAN_eV": 0.17, "to_add_for_a_free_energy_eV": {"against": "1 bar of Cl₂ and 0.2 bar of O₂", "100 °C": -0.06}}], "between_the_charges'_forms_in_r²SCAN_Å": {"+1 and −1": 2.5}, "levels_from_the_conduction_edge_eV": {"(+1/−1)": {"r²SCAN": 0.42, "HSE06": 0.2, "DD-PBE0": -0.29, "HISS": -0.09, "HSE06, relaxed": 0.18}}, "stablest_of_these_charges_at_the_conduction_edge,_before_any_hop": {"r²SCAN": "+1", "HSE06": "+1", "DD-PBE0": "−1", "HISS": "−1", "HSE06, relaxed": "+1"}, "those_methods_agree_on_it": false, "formation_energy_of_this_site's_bare_vacancy,_before_any_settling_elsewhere,_by_charge_eV": {"+2": {"r²SCAN": 5.67, "HSE06": 5.98, "DD-PBE0": 7.17, "HISS": 7.17, "HSE06, relaxed": 6.02}, "0": {"r²SCAN": 3.68, "HSE06": 3.46, "DD-PBE0": 3.52, "HISS": 3.7, "HSE06, relaxed": 3.45}}, "energy_of_filling_it_from_½Cl₂,_with_electrons_at_the_conduction_edge_eV": {"from charge 0 to +1": {"r²SCAN": -0.2, "HSE06": 0.4, "DD-PBE0": 0.86, "HISS": 0.71, "HSE06, relaxed": 0.42}, "from charge +2 to +1": {"r²SCAN": -2.2, "HSE06": -2.12, "DD-PBE0": -2.79, "HISS": -2.77, "HSE06, relaxed": -2.15}}, "if_it_parts_into_that_vacancy_and_a_distant_ion": {"added_ions_compared_in_this_cell": 1, "formation_energy_of_the_lowest_at_−1_eV": {"r²SCAN": -1.05, "HSE06": -0.89, "DD-PBE0": -1.48, "HISS": -1.29, "HSE06, relaxed": -0.92}, "its_sum_with_the_neutral_vacancy's_eV": {"r²SCAN": 2.63, "HSE06": 2.57, "DD-PBE0": 2.05, "HISS": 2.41, "HSE06, relaxed": 2.53}, "that_sum_over_the_searched_form_at_−1_eV": {"r²SCAN": -1.68, "HSE06": -1.69, "DD-PBE0": -1.75, "HISS": -1.83, "HSE06, relaxed": -1.69}, "level_(+1/−1)_with_that_sum,_from_the_conduction_edge_eV": {"r²SCAN": -0.42, "HSE06": -0.64, "DD-PBE0": -1.17, "HISS": -1.0, "HSE06, relaxed": -0.67}}, "notes": ["At charge −1 the ion lies 2.7 Å from its site, so that form may be better seen as an added ion near a neutral vacancy.", "In r²SCAN, HSE06 and relaxed HSE06 it's a shallow donor here, unless the ion can leave its site behind, and this form at −1 is at most metastable."], "note_on_the_runs": "A run of rough relaxations has up to four, with the time of all and the steps of the longest.", "run_times": ["rough r²SCAN relaxations of a search, in our DFT code, 30 runs (174 atoms): 137 to 1,860 s each on 4 vCPUs (AMD EPYC, Intel Xeon).", "relaxations with a learned potential, and not DFT (174 atoms): 4 s on one shared H100.", "r²SCAN relaxation and single point, in our DFT code, 3 runs (174 atoms): 199 to 545 s each on 8 vCPUs (AMD EPYC, Intel Xeon).", "single points in HSE06, DD-PBE0, HISS, with the search for lower states, in our DFT code, 3 runs (174 atoms): 43 to 52 s each on one H100.", "HSE06 relaxation and single point, in our DFT code, 3 runs (174 atoms): 21 to 31 s each on one H100.", "r²SCAN force constants by finite differences, in our DFT code, 3 runs (174 atoms): 220 to 514 s each on 8 vCPUs (AMD EPYC, Intel Xeon).", "the molecule Cl₂ in each method, with its modes, in our DFT code (2 atoms): 144 s on 8 vCPUs (AMD EPYC).", "the molecule O₂ in each method, in our DFT code (2 atoms): 44 s on one H200.", "single points in r²SCAN, HSE06, DD-PBE0, HISS, with the search for lower states, in our DFT code (174 atoms): 133 s on one H100.", "single points in HSE06, with the search for lower states, in our DFT code (174 atoms): 40 s on one H100."]}